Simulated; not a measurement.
{"formula": "Zr2Pt2GaSb", "space_group": "I-42d", "property": "point defect", "of": {"defect": "C on Sb's site"}, "method": {"name": "HSE06 supercell at one k-point, with the atoms held where r²SCAN left them after a search in PBEsol, and corrected for its size", "program": "VASP 6.6.1, with our DFT code for the band gap and the permittivities, and pydefect 0.10.1 for the correction"}, "notes": ["Charges from +1 to −1 were calculated, in a supercell of 60 atoms whose images lie 11.8 Å apart. There, at one mean-value k-point, away from Γ, VASP relaxed nine defect structures with PBEsol, and then, with r²SCAN, the best at each charge that the defect held. A relaxation stops, often at its first step in the second functional, once it is predicted to gain under 4 meV more in the first or 8 meV in the second, and that gain is counted. One that runs out of steps may have up to 50 meV left. The size correction (after Kumagai and Oba) uses a static permittivity of 20.", "Only the nearest neighbours are listed, so longer bonds may be left out.", "The remaining notes are on the crystal's structure and ground state.", "In an intermetallic compound, boride, carbide or silicide of a transition metal, the gap in r²SCAN can be too wide as well as too narrow.", "With spin–orbit coupling a gap in r²SCAN is usually too narrow, so it needn't be nearer the real one than the gap without."], "caution": "Some of these results are doubtful; see the notes after them.", "structure": {"cell": {"a": 6.292, "c": 12.567}, "sites": [["Zr", "8c", 0, 0, 0.2446], ["Pt", "8d", 0.2443, 0.25, 0.125], ["Ga", "4a", 0, 0, 0], ["Sb", "4b", 0, 0, 0.5]], "relaxed_in": "r²SCAN", "starting_structure": "a calculated one from the Open Quantum Materials Database"}, "values": {"host_band_gap_eV": 1.4, "stable_charges": null, "transition_levels": [{"charges": "+1/0", "above_valence_band_eV": null, "below_conduction_band_eV": null}, {"charges": "0/-1", "above_valence_band_eV": null, "below_conduction_band_eV": null}]}, "ground_state": {"method": "r²SCAN", "program": "our DFT code", "energy_above_hull_meV_per_atom": 0, "magnetic_order": "none"}, "notes_on_the_results": {"notes": ["VASP then ran HSE06 on four of the defect's structures and on the perfect cell, with the atoms held. Those are the states that were stable in r²SCAN or might become so, and the hybrid hasn't tested any other charge. The valence-band top is the perfect cell's highest level, moved by r²SCAN's step from its k-point to the true top, and the gap of 1.4 eV is HSE06's by our DFT code. These values leave out spin–orbit coupling, which narrows the ground state's gap by 0.13 eV.", "A carrier is widely spread in the hybrid. In so small a cell its exchange with itself and the size correction then make its level too deep, so that isn't settled. In our tests such acceptors came out 0.15 to 0.35 eV deeper than measured.", "As the Fermi level rises through the gap, the defect's charge seems to go from +1 to 0, then −1. (+1/0) isn't settled, and came out 0.20 eV above the valence-band top and 1.20 eV below the conduction-band bottom. (0/−1) isn't settled, and came out 0.20 eV above the valence-band top and 1.20 eV below the conduction-band bottom.", "Counting from the valence-band top, the study from r²SCAN's energies, in the same gap, has (0/−1) shallow, about 0.04 eV from the valence-band top by a hydrogen-like model.", "At a charge of −1, it has 4 Pt at 2.65 to 2.72 Å and 6 Zr at 2.98 to 3.13 Å, where Sb had 4 Pt at 2.74 Å and 6 Zr at 3.15 to 3.21 Å. At a charge of 0, with one unpaired electron and 77% of the atoms' spin on four Zr, one C and two Pt, it has 3 Pt at 2.25 to 2.77 Å and 3 Zr at 2.51 to 2.91 Å, where Sb had 4 Pt at 2.74 Å and 6 Zr at 3.15 to 3.21 Å (of which 3 Zr are now 3.53 to 3.72 Å away and 1 Pt is now 3.56 Å away), and lies 0.8 Å off the site. At a charge of +1, it has 3 Pt at 2.16 to 2.79 Å and 3 Zr at 2.51 to 2.78 Å, where Sb had 4 Pt at 2.74 Å and 6 Zr at 3.15 to 3.21 Å (of which 3 Zr are now 3.62 to 3.82 Å away and 1 Pt is now 3.66 Å away), and lies 0.9 Å off the site.", "At a charge of +1 a carrier has a wide orbital, which in so small a cell gains up to 0.11 eV too much by exchange with itself, so it may be bound that much less."], "on_the_method": {"known_error": "Only two deep acceptors' levels were checked, which were 0.06 and 0.13 eV deeper than measured."}}, "run_times": {"this_property": ["Our DFT code, r²SCAN single point (12 atoms, 36 k-points): 10 s on 4 vCPUs (AMD EPYC).", "Our DFT code, HSE06 single point with band energies (12 atoms, 75 k-points, bands at 2 k-points): 2.3 min on 16 vCPUs (AMD EPYC).", "Our DFT code, r²SCAN single point with band energies (12 atoms, 75 k-points, bands at 4 k-points): 13 s on 4 vCPUs (AMD EPYC).", "Our DFT code, r²SCAN DFPT Γ-point phonons, permittivity and Born charges with their ground state (12 atoms, 5×5×5 k-mesh, further k-points of its own for the field's response): 69 s on 16 vCPUs (AMD EPYC).", "pydefect, finite-size charge corrections, 10 runs: 2 to 3 s each on 4 vCPUs (AMD EPYC), summing to 21 s.", "Its runs, timed or not, include those on the perfect crystal, and the semilocal search for the defect's structures."]}}